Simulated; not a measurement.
{"formula": "Ni3Pt", "space_group": "Cmcm", "property": "magnetocrystalline anisotropy and orbital moments", "method": {"name": "r²SCAN with spin–orbit coupling, in the projected form, by second variation, summed by tetrahedra, without the spins' canting", "program": "dft", "known_error": "On 20 ferromagnetic metals in our tests, given their measured structures and orders, it had the measured easy direction for 16 and the anisotropy constant within a factor of two for 10, but another order can reverse its sign. r²SCAN has no unique form for spins that can tilt. On 60 random magnets with small cells, in the DFT code but with smearing, older PAW data and coarser k-meshes, the spin–orbit part in its multicollinear form, which we trust less, differed from the projected form's by a median of 21%, and had the other sign for 6."}, "notes": ["The anisotropy field is 2K/M, the magnetic hardness is √(K/μ₀M²), and the bound on the energy product is for a coercivity as large as that field.", "With so heavy an element, second variation can be a third off a self-consistent result.", "The anisotropy is for 0 K, and includes the dipolar energy. We haven't tested the orbital moments against measurements.", "An element's sites are numbered as they come in the structure.", "The remaining notes are on the crystal's structure and ground state.", "r²SCAN can give a metal moments that are too large, or that the real one lacks, and can choose the wrong order."], "values": {"anisotropy_constant_MJ_per_m3": 1.29, "anisotropy_energy_meV_per_magnetic_atom": 0.13, "easy_axis": "a", "hard_axis": "c", "direction_is_clear_of_the_k_point_error": true, "anisotropy_field_T": 4.9, "magnetic_hardness_parameter": 1.91, "bound_on_the_energy_product_kJ_per_m3": 89, "spin_magnetisation_T": 0.67, "orbital_moments_μB": {"spins along a": {"Ni1": 0.076, "Ni2": 0.029, "Pt": 0.101}, "spins along b": {"Ni1": 0.041, "Ni2": 0.047, "Pt": 0.104}}}, "measured": ["Measured on Ni0.75Pt0.25 (alloy): saturation moment per atom 0.44 μB."], "structure": {"cell": {"a": 5.112, "b": 8.814, "c": 4.252}, "sites": [["Ni", "4c", 0, 0.0916, 0.25], ["Ni", "8g", 0.2451, 0.8401, 0.25], ["Pt", "4c", 0, 0.5941, 0.25]], "relaxed_in": "r²SCAN", "starting_structure": "a calculated one from the Alexandria database"}, "ground_state": {"method": "r²SCAN", "program": "dft", "energy_above_hull_meV_per_atom": 76, "magnetic_order": "ferromagnetic"}, "notes_on_the_results": {"notes": ["Spin–orbit coupling is added to the collinear state by second variation. In r²SCAN the spin moments within atomic spheres are Ni1 0.89, Ni2 0.85, Pt 0.39 μB. The magnetic atoms are taken to be those of Ni1 and Ni2.", "The easiest direction is a. Spins along b cost 0.129 meV per magnetic atom more, and along c, the hardest, 0.438. The barrier between the first two is K = 1.29 MJ/m³, to within about 0.17 from the k-points and how they are summed.", "In meV per magnetic atom, the energy along b less that along a is made of +0.154 from spin–orbit coupling in second variation with smearing, −0.025 from removing the smearing and +0.000 from the dipolar fields between the atoms (without a sample's shape). Half the change in each element's spin–orbit energy is Ni −0.144, Pt +0.296. That splits what two elements cause together equally between them, and would add up to the first part if second order were exact.", "Orbital moments are means over a site's atoms, projected on orthogonalised (Löwdin) atomic orbitals, in second variation, and positive where parallel to the atom's spin.", "The dipolar part is summed over the spin density of the run without spin–orbit coupling. It leaves out each atom's field on itself, taking an atom to be all the points that lie nearest to it.", "In its projected form, r²SCAN sees the spin density only along the direction that is being tested, so a tilt of the spins away from that direction has no exchange field. Symmetry lets the spins cant when they lie along some of these directions. The projected form leaves out the energy of that canting, which can exceed the whole anisotropy, and reverse its sign.", "The finest k-mesh has 13,824 points. The directions' energies are summed on it by tetrahedra, which have no smearing but converge more slowly with the k-mesh. The density, the spin and orbital moments and the elements' shares have a Gaussian smearing of 0.1 eV. The PAW data and the cutoff, of 627 eV, are the defaults of the DFT code.", "The remaining notes are on the crystal's structure and ground state.", "The crystal lies 76 meV per atom above another structure of this formula, one from the Materials Project in space group Pm-3m."]}, "run_times": {"this_property": ["r²SCAN single point (8 atoms, 512 k-points, spin-polarised): 44 s on 4 vCPUs (Intel Xeon).", "NumPy and SciPy, dipolar sum over the spin density: 4 s on 4 vCPUs (Intel Xeon).", "r²SCAN single point with force-theorem magnetic anisotropy, continued from the converged state, 2 runs (8 atoms, 512 k-points, spin-polarised): 7.1 min (4,096-point k-mesh for the non-self-consistent bands) and 15 min (13,824-point k-mesh for the non-self-consistent bands) on 4 vCPUs (Intel Xeon).", "Together these used 92 vCPU-minutes."]}}